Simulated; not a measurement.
{"formula": "Sr2MgSb2", "space_group": "Cmc2_1", "property": "point defect", "of": {"defect": "Mg vacancy"}, "method": {"name": "HSE06 supercell at one k-point, with the atoms held where r²SCAN+rVV10 left them after a search in PBEsol, and corrected for its size", "program": "VASP 6.6.1, with our DFT code for the band gap and the permittivities, and pydefect 0.10.1 for the correction"}, "notes": ["Charges from +4 to −2 were calculated, in a supercell of 50 atoms whose images lie 12.2 Å apart. There, at one mean-value k-point, away from Γ, VASP relaxed 32 defect structures with PBEsol, and then, with r²SCAN+rVV10, the best at each charge that the defect held. A relaxation stops, often at its first step in the second functional, once it is predicted to gain under 4 meV more in the first or 8 meV in the second, and that gain is counted. One that runs out of steps may have up to 50 meV left. The size correction (after Kumagai and Oba) uses a static permittivity of 13.9 to 14.4 by axis.", "The remaining notes are on the crystal's structure and ground state.", "Without spin–orbit coupling, a narrow gap in r²SCAN+rVV10 of a compound of Sb, Te, Hg or Tl can be too wide as well as too narrow.", "With spin–orbit coupling a gap in r²SCAN+rVV10 is usually too narrow, so it needn't be nearer the real one than the gap without."], "caution": "Some of these results are doubtful; see the notes after them.", "values": {"host_band_gap_eV": 1.36, "stable_charges": [2, 0, -1, -2], "further_charges_may_be_stable": true, "transition_levels": [{"charges": "+2/0", "above_valence_band_eV": null, "below_conduction_band_eV": null}, {"charges": "0/-1", "above_valence_band_eV": null, "below_conduction_band_eV": null}, {"charges": "-1/-2", "above_valence_band_eV": null, "below_conduction_band_eV": null}]}, "structure": {"cell": {"a": 4.766, "b": 17.834, "c": 7.938}, "sites": [["Sr", "4a", 0, 0.0293, 0], ["Sr", "4a", 0, 0.2027, 0.3264], ["Mg", "4a", 0, 0.4051, 0.1545], ["Sb", "4a", 0, 0.1713, 0.7423], ["Sb", "4a", 0, 0.4364, 0.7891]], "relaxed_in": "r²SCAN+rVV10", "starting_structure": "a calculated one, made by putting other elements into a structure from the Materials Project or the Crystallography Open Database and relaxing it with the learned potential PET-OMat"}, "ground_state": {"method": "r²SCAN+rVV10", "program": "our DFT code", "energy_above_hull_meV_per_atom": 0, "magnetic_order": "none"}, "notes_on_the_results": {"notes": ["VASP then ran HSE06 on eight of the defect's structures and on the perfect cell, with the atoms held. Those are the states that were stable in r²SCAN or might become so, and the hybrid hasn't tested any other charge. The valence-band top is the perfect cell's highest level, moved by r²SCAN's step from its k-point to the true top, and the gap of 1.4 eV is HSE06's by our DFT code. These values leave out spin–orbit coupling, which narrows the ground state's gap by 0.16 eV.", "A carrier is widely spread in the hybrid. In so small a cell its exchange with itself and the size correction then make its level too deep, so that isn't settled. In our tests such acceptors came out 0.15 to 0.35 eV deeper than measured.", "A charge of +3 or +4 isn't counted, since its last carriers are probably the band's own, which only so small a cell holds near the defect.", "As the Fermi level rises through the gap, the defect's charge seems to go from +4 to +3, then +2, then 0, then −1, then −2. (+4/+3) isn't settled, and came out 0.00 eV above the valence-band top and 1.36 eV below the conduction-band bottom. (+3/+2) isn't settled, and came out 0.01 eV above the valence-band top and 1.36 eV below the conduction-band bottom. (+2/0) isn't settled, and came out 0.05 eV above the valence-band top and 1.32 eV below the conduction-band bottom. It takes more than one electron at once, but there the charge +1 lies 0.10 eV higher, so near that a negative U isn't shown. (0/−1) isn't settled, and came out 0.14 eV above the valence-band top and 1.22 eV below the conduction-band bottom. (−1/−2) isn't settled, and came out 0.39 eV above the valence-band top and 0.97 eV below the conduction-band bottom.", "Counting from the valence-band top, the study from r²SCAN+rVV10's energies, in the same gap, has (+1/0) at 0.02 eV; (0/−1) at 0.07 eV; (−1/−2) at 0.30 eV.", "At a charge of −2, its 4 nearest Sb (at first 2.83 to 3.02 Å away) move about 0.1 Å outwards. At a charge of −1, with one unpaired electron and 33% of the atoms' spin on two Sb, its 4 nearest Sb (at first 2.83 to 3.02 Å away) move about 0.1 Å outwards. At a charge of 0, its 4 nearest Sb (at first 2.83 to 3.02 Å away) move by up to 0.2 Å outwards and 0.1 Å inwards. At a charge of +2, one Sb atom nearby moves 2.1 Å towards the site, and then has 2 Sb at 2.95 to 3.04 Å and 2 Sr at 3.31 to 3.40 Å. At a charge of +3, with one unpaired electron and 44% of the atoms' spin on two Sb, one Sb atom nearby moves 2.7 Å, into the empty site, and then has 3 Sb at 2.97 to 3.00 Å and 2 Sr at 3.54 Å.", "At a charge of 0 and −1 a carrier has a wide orbital, which in so small a cell gains up to 0.08 eV too much by exchange with itself, so it may be bound that much less.", "At a charge of 0 or above, the vacancy's holes can bond the anions around it in many ways. So further starting structures brought those anions together, or moved one towards the empty site. The most promising new structures, if any, were also relaxed in r²SCAN+rVV10, and count where it finds them clearly lower. A still lower one isn't ruled out. That near the valence-band top, and at so high a charge, (+4/+3), (+3/+2) and (+2/0) may not lie in the gap at all, given the error of the correction for the cell's size.", "At a charge of +3 it has in effect become Sb on Mg's site beside a vacancy of Sb. No barrier to that change was calculated, so a plain vacancy may persist, with other levels. Only the nearest neighbours are listed, so longer bonds may be left out.", "In r²SCAN another spin lay about as low at a charge of 0. The hybrid wasn't run with that spin, so such a charge may be more stable than it seems here."], "on_the_method": {"known_error": "This sort of defect wasn't checked systematically, but donors' levels deeper than 0.1 eV were 0.3 eV from measured ones on average, and anion vacancies' 0.5 eV."}}, "run_times": {"this_property": ["Our DFT code, r²SCAN single point, 2 runs (10 atoms): 13 s (36 k-points) and 25 s (144 k-points) on 4 vCPUs (AMD EPYC).", "Our DFT code, r²SCAN single point with band energies, 3 runs (10 atoms, 36 k-points): from 17 s (bands at 11 k-points) to 43 s (bands at 62 k-points) on 4 vCPUs (AMD EPYC), summing to 80 s.", "Our DFT code, HSE06 single point with band energies (10 atoms, 48 k-points, bands at 2 k-points): 97 s on 16 vCPUs (Intel Xeon).", "Our DFT code, r²SCAN single point with band energies (10 atoms, 72 k-points, bands at 4 k-points): 14 s on 4 vCPUs (Intel Xeon).", "Our DFT code, r²SCAN DFPT Γ-point phonons, permittivity and Born charges with their ground state (10 atoms, 80 k-points, 270-point k-mesh for the density and further k-points of its own for the field's response): 3.3 min on 16 vCPUs (Intel Xeon).", "pydefect, finite-size charge corrections, 41 runs: 2 to 5 s each on 4 vCPUs, summing to 2.1 min.", "Its runs, timed or not, include those on the perfect crystal, and the semilocal search for the defect's structures."]}}